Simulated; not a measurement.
{"formula": "V2Fe3Ru3", "space_group": "R3m", "property": "magnetic ground state among collinear orders", "method": {"name": "r²SCAN", "program": "dft", "known_error": "On metals of V to Ni other than oxides and halides in our tests, it told rightly whether a magnet has a net moment or is an antiferromagnet in 82 of 96, made strong magnets' net moments 14% too large on average, and gave moments to 13 of 22 that have no magnetic order. Its competing phases and elements may have used any of our builds. Put on one zero, their energies agreed within 0.13 meV per atom in nine of ten, but about one magnetic run in fifty ended in another state."}, "notes": ["The moments are spins alone, and a site's is that within a sphere whose radius is about 0.4 of its atom's shortest bond.", "A label such as V1 counts that element's sites, in the structure's order.", "Moments that are too large can reverse the polarisation's sign, as they do in iron.", "r²SCAN puts the magnetic metals Cr, Fe and Co too low in energy beside many of their compounds, so one that has been made can seem unstable, most of all where that element is among its competing phases.", "In our tests r²SCAN made most magnetic metals' net moments too large, a few by over half. A weak moment can be several times too large, and even a large one may not be real."], "caution": "Some of these results are doubtful; see the notes after them.", "structure": {"cell": {"a": 4.186, "c": 20.489}, "sites": [["V", "3a", 0, 0, 0], ["V", "3a", 0, 0, 0.4983], ["Fe", "3a", 0, 0, 0.124], ["Fe", "3a", 0, 0, 0.2469], ["Fe", "3a", 0, 0, 0.7507], ["Ru", "3a", 0, 0, 0.3748], ["Ru", "3a", 0, 0, 0.6246], ["Ru", "3a", 0, 0, 0.8736]], "relaxed_in": "r²SCAN", "starting_structure": "a calculated one from the Alexandria database"}, "values": {"magnetic_order": "ferrimagnetic", "kind_of_order_is_decided_in_this_method": true, "net_moment_μB_per_formula_unit": 9.65, "magnetisation_T": 1.09, "site_moments_μB": {"V1": -0.28, "V2": -0.6, "Fe1": 2.5, "Fe2": 3.26, "Fe3": 3.15, "Ru1": 0.73, "Ru2": 0.63, "Ru3": 0.71}, "spin_polarisation_at_fermi_level_percent": -28, "list_of_orders": [{"order": "parallel spins on Fe1, Fe2 and Fe3 with V1 and V2 opposed", "energy_meV_per_magnetic_atom": 0}, {"order": "spins opposed in none of the Fe1–Fe2 pairs at 2.52 Å, none of the Fe1–Fe3 pairs at 2.55 Å, all of the Fe2–Fe3 pairs at 4.25 Å and none of the Fe1–Fe3 pairs at 4.90 Å", "energy_meV_per_magnetic_atom": 26}, {"order": "spins opposed in all of the Fe1–Fe2 pairs at 2.52 Å, none of the Fe1–Fe3 pairs at 2.55 Å, none of the Fe2–Fe3 pairs at 4.25 Å and none of the Fe1–Fe3 pairs at 4.90 Å", "energy_meV_per_magnetic_atom": 91}]}, "ground_state": {"method": "r²SCAN", "program": "dft", "energy_above_hull_meV_per_atom": 15}, "notes_on_the_results": {"notes": ["By their coarse meshes of k-points, the list's energies can be several meV off.", "The polarisation is averaged over about 0.1 eV, and is negative since it favours the minority spin.", "Spins are parallel out to 2.52 Å, and opposed in all of the Fe1–V2 pairs at 2.56 Å and in all of the Fe3–V2 pairs at 2.93 Å. That leaves out the V atoms with smaller moments.", "This is the lowest state found from 19 collinear starts. The list's distances and energies, per magnetic atom, are from rougher runs with fewer k-points, on the structure relaxed from parallel spins. With the two compared states relaxed and with the full k-points, the best other state whose large spins aren't parallel lies 23 meV per magnetic atom higher. The list leaves out further states, from +114 up. The atoms that count as magnetic here are half of the V and all of the Fe.", "The ground state leaves out spin–orbit coupling, which is strong on Ru, and can change or remove the moments, and with them the order and any gap."]}}